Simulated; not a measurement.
{"material": "amorphous B₂Ti₂O₇ on GaN", "family": "amorphous insulators on GaN and silicon carbide", "design": {"channel": "GaN", "host": "B", "guest": "Ti", "share": 0.5, "nitrogen": 0}, "what": "band alignment of amorphous B₂Ti₂O₇ on GaN(0001)", "method": "The line-up is the mean of 10 stacks in r²SCAN, and the insulator's edges are the median of 6 vibrating cells in dielectric-dependent PBE0. All were quenched with the learned potential PET-MAD. The channel's edges are HSE06's, with spin–orbit coupling. The code is our DFT code, but for the channel's lattice and spin–orbit shift and the permittivity, which are VASP's. The interfaces are abrupt, with no interlayer. A stack has a gap if r²SCAN gives it over 0.3 eV at its one k-point. The others are averaged in, and the barriers are unsound if they are the majority. The optical permittivity is from r²SCAN in VASP.", "check_against_measurements": {"summary": "Barriers for holes were compared with 18 photoemission values from three groups, mostly of simple oxides on GaN. A change of insulator within one group's values was 0.63 eV off, against 1.03 eV for predicting no change, but among the metal oxides alone it was hardly better than predicting no change. Barriers for electrons failed the same check (1.6 eV off, no better than no change), and oxynitrides, the interface's own dipole and the other properties are unchecked.", "properties": {"barrier for holes": {"bar": "missed, with an error in a change of 0.63 eV, where 0.5 was allowed and predicting no change gives 1.03", "least_change_taken_as_resolved": "0.65 eV"}}, "failed": {"barrier for electrons": "an error in a change of 1.63 eV, against a bar of 0.50 and 1.60 for predicting no change"}}, "known_limit": "Against 12 measured cases on GaN and SiC, ten of this method's conduction edges were within about 0.8 eV, as often high as low. MgO's was about 3 eV too low, and that of an oxide of Al and Ti 1.5 eV too high. So a change in the barrier for electrons between insulators was no better than predicting none.", "caveats": ["By our own rule, a cell is partly crystallised if its cations' strongest Bragg peak is over half a perfect crystal's. Glassy ones have 0.15 to 0.4 of it, and some lie between.", "The hybrid's gaps of these glasses can miss those of real films by about 2 eV either way. Silica's is 9.9 eV against a measured 8.9 (Afanas'ev and Stesmans, 2000), and MgO's barriers on GaN are 2.3 eV for holes and 0.1 for electrons, against a measured 1.2 and 2.8 (Supardan and colleagues, 2019)."], "against_photoemission": "This very pair wasn't compared. In the check's TiO₂ on GaN, the insulator's conduction edge over the channel's valence edge is 0.53 eV above one group's measured value, and the barrier for holes is 0.34 eV above one group's measured value. This design may miss by another amount.", "percent_of_stacks_with_a_gap": 100.0, "channel_gap_ev": 3.154, "values": {"electron_barrier_ev": 1.411, "hole_barrier_ev": 1.607, "insulator_gap_ev": 6.172, "density_g_cm3": 2.398, "optical_permittivity": 3.129}, "standard_errors_of_sampling": {"electron_barrier_ev": 0.141, "hole_barrier_ev": 0.17, "insulator_gap_ev": 0.203, "density_g_cm3": 0.074, "optical_permittivity": 0.089}, "partly_crystallised_but_counted_with_the_rest": {"stacks": "0 of 10", "cells_of_the_glass": "0 of 6"}, "definitions": "The barrier for holes is the channel's valence edge less the insulator's, and that for electrons is the insulator's conduction edge less the channel's. By our own rule, the glass's valence edge passes over one filled level for every 20 anions, which in oxides usually puts it 0.2 to 0.7 eV under the highest, and with nitrogen can put it further. Its conduction edge passes over up to as many empty levels that are spread over fewer than ten atoms.", "run_times": ["r²SCAN and HSE06 on the channel's crystal in our DFT code (4 atoms): 11 s on 16 vCPUs (Intel Xeon).", "melt, quench and vibrations of the glass with PET-MAD, 6 runs (110 atoms): 1,914 to 2,860 s each on 4 vCPUs (AMD EPYC).", "r²SCAN relaxation of the glass in our DFT code, 6 runs (110 atoms): 242 to 987 s each on 16 vCPUs (AMD EPYC, Intel Xeon).", "levels of the glass in our DFT code, once with HSE06 and twice with dielectric-dependent PBE0, 6 runs (110 atoms): 272 to 730 s each on 16 vCPUs (AMD EPYC, Intel Xeon).", "melt and quench of the insulator on the channel with PET-MAD, 10 runs (298 atoms): 1,290 to 2,021 s each on 16 vCPUs (AMD EPYC).", "r²SCAN relaxation of the stack in our DFT code, 10 runs (388 atoms): 454 to 888 s each on 16 vCPUs (AMD EPYC)."]}